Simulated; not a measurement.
{"formula": "C6H18Cl2CoN18O4", "space_group": "P1", "property": "magnetic ordering temperature, exchange couplings and magnons", "method": {"name": "r²SCAN+rVV10 fit to collinear orders' energies, with a classical Monte Carlo", "program": "The DFT code and UppASD 6.0.2", "known_error": "On insulators in our tests, it came within a quarter of the measured ordering temperature for 8 of 17, and was mostly too high."}, "notes": ["These values belong to the calculated collinear order, which may well not be the real one, and another order would have others.", "The couplings are from the energies of collinear orders, with the relaxed crystal held. 14 runs were made, in cells of up to 98 atoms. The k-meshes have 12 to 18 points.", "The remaining notes are on the crystal's structure and ground state.", "Without a U, the gap in r²SCAN+rVV10 of a compound with moments on an open d shell can be several times too narrow.", "r²SCAN+rVV10 can choose the wrong magnetic order, or give one to a crystal that really has none."], "caution": "The crystal's structure or ground state is in some doubt; see the notes after the results.", "values": {"curie_temperature_K": null}, "structure": {"cell": {"a": 6.112, "b": 8.982, "c": 9.186, "alpha": 119.19, "beta": 90.38, "gamma": 90.92}, "sites": [["Co", "1a", 0, 0, 0], ["C", "1a", 0.0758, 0.3178, 0.0274], ["C", "1a", 0.0804, 0.9829, 0.2807], ["C", "1a", 0.0935, 0.7183, 0.6907], ["C", "1a", 0.3994, 0.324, 0.9336], ["C", "1a", 0.4087, 0.0758, 0.3757], ["C", "1a", 0.4132, 0.6071, 0.6641], ["O", "1a", 0.1243, 0.331, 0.6733], ["O", "1a", 0.7963, 0.1806, 0.662], ["O", "1a", 0.8095, 0.4823, 0.8132], ["O", "1a", 0.8185, 0.3384, 0.5181], ["N", "1a", 0.1576, 0.1635, 0.9618], ["N", "1a", 0.1674, 0.0491, 0.1932], ["N", "1a", 0.176, 0.4959, 0.4082], ["N", "1a", 0.1919, 0.7939, 0.8377], ["N", "1a", 0.1949, 0.5965, 0.0688], ["N", "1a", 0.1947, 0.9399, 0.5126], ["N", "1a", 0.2249, 0.4234, 0.0139], ["N", "1a", 0.2264, 0.5996, 0.5773], ["N", "1a", 0.2275, 0.9967, 0.3972], ["N", "1a", 0.3644, 0.1674, 0.9026], ["N", "1a", 0.378, 0.1064, 0.2519], ["N", "1a", 0.3982, 0.7243, 0.8202], ["N", "1a", 0.7869, 0.2395, 0.1381], ["N", "1a", 0.8141, 0.866, 0.0781], ["N", "1a", 0.8184, 0.918, 0.7905], ["N", "1a", 0.8739, 0.3576, 0.0916], ["N", "1a", 0.8753, 0.9161, 0.2474], ["N", "1a", 0.8873, 0.7536, 0.6636], ["H", "1a", 0.1671, 0.3732, 0.3858], ["H", "1a", 0.2094, 0.0438, 0.6285], ["H", "1a", 0.2114, 0.6148, 0.9682], ["H", "1a", 0.3059, 0.5084, 0.3451], ["H", "1a", 0.3211, 0.6599, 0.151], ["H", "1a", 0.3212, 0.8606, 0.4973], ["H", "1a", 0.5431, 0.3727, 0.9019], ["H", "1a", 0.5505, 0.5259, 0.6069], ["H", "1a", 0.5538, 0.1061, 0.4532], ["H", "1a", 0.6254, 0.2185, 0.1051], ["H", "1a", 0.6514, 0.8892, 0.076], ["H", "1a", 0.6567, 0.9046, 0.8107], ["H", "1a", 0.7982, 0.2909, 0.2645], ["H", "1a", 0.8267, 0.8338, 0.2889], ["H", "1a", 0.8295, 0.0024, 0.7459], ["H", "1a", 0.834, 0.7373, 0.0052], ["H", "1a", 0.8411, 0.4829, 0.1693], ["H", "1a", 0.8417, 0.7224, 0.5446], ["Cl", "1a", 0.599, 0.677, 0.3388], ["Cl", "1a", 0.8879, 0.3333, 0.667]], "relaxed_in": "r²SCAN+rVV10", "starting_structure": "a measured one from the Crystallography Open Database"}, "ground_state": {"method": "r²SCAN+rVV10", "program": "dft", "energy_above_hull_meV_per_atom": 431, "magnetic_order": "ferromagnetic", "kind_of_order_is_decided_in_this_method": false}, "notes_on_the_results": {"notes": ["They are fitted to E = −Σ J e·e over pairs of unit vectors, so a positive J favours parallel spins. There are 4 couplings, out to 9.2 Å, which take in those of longer bonds. Of the couplings, 1 is too small to tell from none, and taken as none. The fit misses the energies by 0.00 meV per spin, where those energies span 0.02 meV per spin. The spins are Co 1.0 μB, by the orders' net moments.", "No coupling reaches 0.01 meV, so its spins are as good as free, and there are no values.", "The remaining notes are on the crystal's structure and ground state.", "Its volume ends 7% smaller than in the measured structure from which it began. The calculation leaves out thermal and zero-point expansion.", "An atom of Co has a shortest bond of 1.89 Å, against 2.06 in the starting structure. So it may have ended in a lower spin state than the real crystal's, and then the structure, moments and gap aren't the real one's.", "The crystal's relaxation began in space group P3 with 49 atoms in the primitive cell, and didn't keep that symmetry.", "The magnetic order is undecided, since the orders that were compared may have ended in different structures or states."]}, "run_times": {"this_property": ["r²SCAN+rVV10 single point, 14 runs (98 atoms, spin-polarised): from 20 s (12 k-points) to 1.9 min (18 k-points) on 16 vCPUs, summing to 10 min."]}}